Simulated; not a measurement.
{"formula": "ZrRh2Au", "space_group": "P4/mmm", "property": "electron–phonon coupling and superconductivity", "method": {"name": "An attempt at harmonic phonons and their coupling to the electrons by linear response in r²SCAN, without spin–orbit coupling, and then at the isotropic Eliashberg equations, with an assumed μ* of 0.13, the conventional value (arXiv:cond-mat/9604124), which we take at the phonons' root mean square energy", "program": "dft", "known_error": "In our tests on 39 superconductors it gave 0.3 to 5.5 times the measured transition temperature, and typically 1.3 times, on 20 its λ was typically 1.5 times the value inferred from experiment, and a few metals that hardly superconduct, or don't, got transitions of up to 12 K."}, "notes": ["The DFT code relaxed the crystal again in r²SCAN, where its volume is the same. Linear response gave its harmonic phonons and their coupling to the electrons, on a mesh that stands for a supercell 11 Å wide. The electrons' smearing of 0.4 eV, with which the phonons were calculated, can hide a weak charge-density wave. For the sums over the Fermi surface, the phonons and their coupling were interpolated onto a much denser mesh."], "caution": "Some of these results are doubtful; see the notes after them.", "values": {"electron_phonon_coupling_lambda": null, "superconducting_temperature_K": null}, "structure": {"cell": {"a": 4.094, "c": 3.814}, "sites": [["Zr", "1a", 0, 0, 0], ["Rh", "2e", 0, 0.5, 0.5], ["Au", "1c", 0.5, 0.5, 0]], "relaxed_in": "r²SCAN", "starting_structure": "a calculated one from the Alexandria database"}, "ground_state": {"method": "r²SCAN", "program": "dft", "energy_above_hull_meV_per_atom": 0, "magnetic_order": "ferromagnetic", "kind_of_order_is_decided_in_this_method": false}, "notes_on_the_results": {"notes": ["No value is given. The ground state has moments, which a run in PBEsol didn't keep, and this calculation is of the crystal without them.", "The run's numbers follow all the same. They may be far off.", "Coupling: λ = 0.32, with 0.99 states per eV per atom at r²SCAN's Fermi level. The density of states is averaged over much less than 0.1 eV, and a mean over that range differs from it. The phonons that couple have a logarithmic mean of 14.9 meV and a root mean square of 16.5 meV, so λ⟨ω²⟩ = 88 meV². That product goes inversely as the mass of the atoms that move, so it weighs light atoms most, and compares the strength of scattering only between crystals of like masses. The highest phonon is 26.1 meV.", "Phonons under 14.8 meV give half of λ. By wavevector, the 43% of the zone that couples most strongly gives half. The three lowest of the 12 branches give 39%. By the atoms that move, Zr gives 0.07, Rh gives 0.16 and Au gives 0.10.", "Transition: the isotropic Eliashberg equations give none down to 0.1 K with an assumed repulsion of μ* = 0.13, and 0.14 K with 0.10.", "The coupling makes the electrons 1 + λ = 1.32 times as heavy, and with that their heat capacity over the temperature is γ = 12.38 mJ/(mol K²) per formula unit. The bands alone give a plasma energy of E = 4.2 eV and a Fermi speed of v = 0.33 × 10⁶ m/s, in the mean over directions. With no isotropic transition, no gap, penetration depth or coherence length is given.", "With an eighth of the points on the mesh for the Fermi surface, λ comes out 3% higher. The full mesh's density of states is within 3% of the converged one. The phonons' own mesh wasn't refined. The phonons were calculated directly at none of the wavevectors that would double the primitive cell, so an instability there could be missed.", "The Fermi level lies on a narrow peak, where the density of states is 31% above its mean over about 0.2 eV either way. The smeared phonons don't feel that peak, and scattering would wash it out, so λ may be too high. Spin–orbit coupling is left out, which may matter with Au.", "The remaining notes are on the crystal's structure and ground state.", "The magnetic order is undecided, since the lowest states are too close to rank with confidence. DFT often gives a metal weak moments that the real one lacks, so this one's may not be real."]}, "run_times": {"this_property": ["r²SCAN single point (4 atoms, 128 k-points): 6 s on 4 vCPUs (Intel Xeon).", "r²SCAN relaxation (4 atoms, 588 k-points, 4 steps): 13 s on 4 vCPUs (Intel Xeon).", "r²SCAN relaxation (4 atoms, 3,072 k-points, 3 steps): 12 s on 16 vCPUs (Intel Xeon).", "r²SCAN DFPT electron–phonon coupling with its ground state, Boltzmann resistivity and Eliashberg equations (4 atoms, 9×9×9 k-mesh, 3×3×3 q-mesh, 22×22×22 fine k- and q-mesh): 4.9 min on 60 vCPUs (Intel Xeon).", "Together these used 5.0 vCPU-hours."]}}